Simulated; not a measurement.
{"series": "Core levels of the products of the adsorption of Cl2 on H-ended (100) faces", "what_changes": "the semiconductor", "about": "These values are gathered from the members' own records, and the series may have further members that aren't given here. A pair of members is compared in the methods that have both. The methods disagree on it if two put it in opposite orders, each by more than any stated margin, and it's otherwise too close to tell if one is within that margin. Signs are counted likewise. A percentage is null where the mean size is within the margin. Agreement between methods doesn't show that they're right.", "quantities": [{"quantity": "Cl 2p3/2 binding energy from the clean face's vacuum level, in eV", "methods_and_checks": ["Plane-wave PAW DFT in VASP 6.6.1, as the difference of total energies with and without a core hole, corrected on a surface for the hole's periodic images. Each functional takes the same structure, which r²SCAN+rVV10 in our DFT code relaxed, mostly from a learned potential's proposal. Each element's binding energies are tied to one measured line, so the functionals' agreement on their size shows little, and it's their changes between members that test them. The runs have a frozen core, and on our test molecules r²SCAN's 2p shifts of Al, Si, P and S were on average 6 to 7% larger than all-electron PySCF's, by up to 0.6 eV, and some metals' were off by as large a share or more. A small shift whose initial- and final-state parts nearly cancel can be off by a larger one. A member with unlike atoms of an element gives the sort that its note names. Unless the quantity names an element, that atom can be of another element from one member to the next, as the one that binds comes first. Outside metals each face has its own zero, its vacuum level, so a change of binding energy between faces includes that of their potentials, and spectra wouldn't show it as it stands. Members can differ in their site and coverage, and their own records have the known errors."], "members": [{"member": "Si(100)-(2×1), with one H on each dimer atom", "note": "2p3/2 of Cl, bonded to Si of the surface", "r²SCAN": 203.91, "HSE06": 203.86, "PBEsol": 203.86}, {"member": "Si₀.₅Ge₀.₅(100)-(2×1), with one H on each dimer atom", "note": "2p3/2 of Cl, bonded to Si of the surface", "r²SCAN": 203.83, "HSE06": 203.79, "PBEsol": 203.79}, {"member": "Ge(100)-(2×1), with one H on each dimer atom", "note": "2p3/2 of Cl, bonded to Ge of the surface", "r²SCAN": 203.19, "HSE06": 203.16, "PBEsol": 203.18}], "agreement": {"margin": 0.1, "all methods": {"on_each_member's_sign": {"agree": 3, "disagree": 0}, "on_each_pair's_order": {"agree": 2, "disagree": 0, "too_close_to_tell": 1}}, "HSE06 against r²SCAN": {"on_each_member's_sign": {"agree": 3, "disagree": 0}, "on_each_pair's_order": {"agree": 2, "disagree": 0, "too_close_to_tell": 1}, "mean_difference": -0.04, "mean_absolute_difference_as_percent_of_the_mean_size": 0.0, "mean_absolute_difference_in_changes_between_members_as_percent_of_their_mean_size": 2.8}, "PBEsol against r²SCAN": {"on_each_member's_sign": {"agree": 3, "disagree": 0}, "on_each_pair's_order": {"agree": 2, "disagree": 0, "too_close_to_tell": 1}, "mean_difference": -0.0333, "mean_absolute_difference_as_percent_of_the_mean_size": 0.0, "mean_absolute_difference_in_changes_between_members_as_percent_of_their_mean_size": 5.6}}}, {"quantity": "shift from free Cl2's Cl bonded to Cl, in eV", "methods_and_checks": ["Plane-wave PAW DFT in VASP 6.6.1, as the difference of total energies with and without a core hole, corrected on a surface for the hole's periodic images. Each functional takes the same structure, which r²SCAN+rVV10 in our DFT code relaxed, mostly from a learned potential's proposal. Each element's binding energies are tied to one measured line, so the functionals' agreement on their size shows little, and it's their changes between members that test them. The runs have a frozen core, and on our test molecules r²SCAN's 2p shifts of Al, Si, P and S were on average 6 to 7% larger than all-electron PySCF's, by up to 0.6 eV, and some metals' were off by as large a share or more. A small shift whose initial- and final-state parts nearly cancel can be off by a larger one. A member with unlike atoms of an element gives the sort that its note names. Unless the quantity names an element, that atom can be of another element from one member to the next, as the one that binds comes first. Outside metals each face has its own zero, its vacuum level, so a change of binding energy between faces includes that of their potentials, and spectra wouldn't show it as it stands. Members can differ in their site and coverage, and their own records have the known errors."], "members": [{"member": "Si(100)-(2×1), with one H on each dimer atom", "note": "2p3/2 of Cl, bonded to Si of the surface; counted from free Cl2's Cl bonded to Cl", "r²SCAN": -4.01, "HSE06": -4.04, "PBEsol": -4.05}, {"member": "Si₀.₅Ge₀.₅(100)-(2×1), with one H on each dimer atom", "note": "2p3/2 of Cl, bonded to Si of the surface; counted from free Cl2's Cl bonded to Cl", "r²SCAN": -4.09, "HSE06": -4.11, "PBEsol": -4.12}, {"member": "Ge(100)-(2×1), with one H on each dimer atom", "note": "2p3/2 of Cl, bonded to Ge of the surface; counted from free Cl2's Cl bonded to Cl", "r²SCAN": -4.73, "HSE06": -4.73, "PBEsol": -4.73}], "agreement": {"margin": 0.1, "all methods": {"on_each_member's_sign": {"agree": 3, "disagree": 0}, "on_each_pair's_order": {"agree": 2, "disagree": 0, "too_close_to_tell": 1}}, "HSE06 against r²SCAN": {"on_each_member's_sign": {"agree": 3, "disagree": 0}, "on_each_pair's_order": {"agree": 2, "disagree": 0, "too_close_to_tell": 1}, "mean_difference": -0.0167, "mean_absolute_difference_as_percent_of_the_mean_size": 0.4, "mean_absolute_difference_in_changes_between_members_as_percent_of_their_mean_size": 4.2}, "PBEsol against r²SCAN": {"on_each_member's_sign": {"agree": 3, "disagree": 0}, "on_each_pair's_order": {"agree": 2, "disagree": 0, "too_close_to_tell": 1}, "mean_difference": -0.0233, "mean_absolute_difference_as_percent_of_the_mean_size": 0.5, "mean_absolute_difference_in_changes_between_members_as_percent_of_their_mean_size": 5.6}}}, {"quantity": "shift from the substrate's own line, of a surface atom that the species has changed, in eV", "methods_and_checks": ["Plane-wave PAW DFT in VASP 6.6.1, as the difference of total energies with and without a core hole, corrected on a surface for the hole's periodic images. Each functional takes the same structure, which r²SCAN+rVV10 in our DFT code relaxed, mostly from a learned potential's proposal. Each element's binding energies are tied to one measured line, so the functionals' agreement on their size shows little, and it's their changes between members that test them. The runs have a frozen core, and on our test molecules r²SCAN's 2p shifts of Al, Si, P and S were on average 6 to 7% larger than all-electron PySCF's, by up to 0.6 eV, and some metals' were off by as large a share or more. A small shift whose initial- and final-state parts nearly cancel can be off by a larger one. A member with unlike atoms of an element gives the sort that its note names. Unless the quantity names an element, that atom can be of another element from one member to the next, as the one that binds comes first. Outside metals each face has its own zero, its vacuum level, so a change of binding energy between faces includes that of their potentials, and spectra wouldn't show it as it stands. Members can differ in their site and coverage, and their own records have the known errors."], "members": [{"member": "Si(100)-(2×1), with one H on each dimer atom", "note": "2p3/2 of surface Si bonded to H and 2 Si, and to Cl of the species", "r²SCAN": 1.09, "HSE06": 1.07, "PBEsol": 0.94}, {"member": "Si₀.₅Ge₀.₅(100)-(2×1), with one H on each dimer atom", "note": "2p3/2 of surface Si bonded to H, Si and Ge, and to Cl of the species", "r²SCAN": 0.95, "HSE06": 0.95, "PBEsol": 0.82}, {"member": "Ge(100)-(2×1), with one H on each dimer atom", "note": "3d5/2 of surface Ge bonded to H and 2 Ge, and to Cl of the species", "r²SCAN": 0.74, "HSE06": 0.75, "PBEsol": 0.65}], "agreement": {"margin": 0.1, "all methods": {"on_each_member's_sign": {"agree": 3, "disagree": 0}, "on_each_pair's_order": {"agree": 3, "disagree": 0}}, "HSE06 against r²SCAN": {"on_each_member's_sign": {"agree": 3, "disagree": 0}, "on_each_pair's_order": {"agree": 3, "disagree": 0}, "mean_difference": -0.00333, "mean_absolute_difference_as_percent_of_the_mean_size": 1.1, "mean_absolute_difference_in_changes_between_members_as_percent_of_their_mean_size": 8.6}, "PBEsol against r²SCAN": {"on_each_member's_sign": {"agree": 3, "disagree": 0}, "on_each_pair's_order": {"agree": 3, "disagree": 0}, "mean_difference": -0.123, "mean_absolute_difference_as_percent_of_the_mean_size": 13.3, "mean_absolute_difference_in_changes_between_members_as_percent_of_their_mean_size": 17.1}}}]}